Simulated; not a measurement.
{"formula": "Ba6Ni25S27", "space_group": "Pm-3m", "property": "magnetic ground state among collinear orders", "method": {"name": "r²SCAN", "program": "dft", "known_error": "On metals of V to Ni other than oxides and halides in our tests, it told rightly whether a magnet has a net moment or is an antiferromagnet in 82 of 96, made strong magnets' net moments 14% too large on average, and gave moments to 13 of 22 that have no magnetic order. Its competing phases and elements may have used any of our builds. Put on one zero, their energies agreed within 0.13 meV per atom in nine of ten, but about one magnetic run in fifty ended in another state."}, "notes": ["The moments are spins alone, and a site's is that within a sphere whose radius is about 0.4 of its atom's shortest bond.", "A label such as Ni1 counts that element's sites, in the structure's order.", "Moments that are too large can reverse the polarisation's sign, as they do in iron.", "In our tests r²SCAN made most magnetic metals' net moments too large, a few by over half. A weak moment can be several times too large, and even a large one may not be real."], "caution": "Some of these results are doubtful; see the notes after them.", "structure": {"cell": {"a": 10.02}, "sites": [["Ba", "6e", 0.3054, 0, 0], ["Ni", "1b", 0.5, 0.5, 0.5], ["Ni", "24m", 0.366, 0.366, 0.1404], ["S", "1a", 0, 0, 0], ["S", "6f", 0.2567, 0.5, 0.5], ["S", "8g", 0.2225, 0.2225, 0.2225], ["S", "12h", 0.2636, 0.5, 0]], "relaxed_in": "r²SCAN", "starting_structure": "a measured one from the Crystallography Open Database"}, "values": {"magnetic_order": "ferrimagnetic", "kind_of_order_is_decided_in_this_method": false, "net_moment_μB_per_formula_unit": 0.84, "magnetisation_T": 0.01, "site_moments_μB": {"Ni1": -0.95, "Ni2": 0.06}, "spin_polarisation_at_fermi_level_percent": -1, "list_of_orders": [{"order": "parallel spins on Ni1", "energy_meV_per_magnetic_atom": 0}, {"order": "spins opposed in all of the Ni1–Ni1 pairs at 10.02 Å", "energy_meV_per_magnetic_atom": 12.4}, {"order": "no moments", "energy_meV_per_magnetic_atom": 48}]}, "ground_state": {"method": "r²SCAN", "program": "dft", "energy_above_hull_meV_per_atom": 41}, "notes_on_the_results": {"notes": ["By their coarse meshes of k-points, the list's energies can be several meV off.", "The polarisation is averaged over about 0.1 eV, and is negative since it favours the minority spin.", "The magnetic order is undecided, since the lowest states are too close to rank with confidence. One of them has opposed spins and no net moment, and the values are for another. The largest moments, on Ni, are outweighed by an opposed spin that is spread over the other atoms and between them.", "No state is clearly lower than this one, of those found from 86 collinear starts. The list's distances and energies, per magnetic atom, are from rougher runs with fewer k-points, on the structure relaxed from parallel spins. With the full k-points, and relaxed only where that promised a gain, the best other state lies 3.7 meV per magnetic atom lower. That is so slight that the state that parallel spins led to is shown by convention. The atoms that count as magnetic here are 4% of the Ni."]}}